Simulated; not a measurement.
{"formula": "C22H28Cl6O9", "space_group": "R3m", "property": "band gap under pressure", "method": {"name": "r²SCAN+rVV10, from cells of slightly less and more volume with the shape and atoms relaxed, at 0 K", "program": "dft", "known_error": "In our tests of r²SCAN on nine mostly stiff crystals without moments, the gap's dE/d ln V was on average 1.0 eV from the measured one and its dE/dP 7 meV per GPa, though a soft crystal's error per GPa can be many times that."}, "notes": ["Its molecules, chains or layers are only weakly bound to one another, so the modulus, and any slope per GPa, is rough.", "The remaining notes are on the crystal's structure and ground state.", "In a crystal of molecules, the gap in r²SCAN+rVV10 was typically 35 to 45% narrower than by G₀W₀ in our tests."], "caution": "Some of these results are doubtful; see the notes after them.", "structure": {"cell": {"a": 18.441, "c": 6.704}, "sites": [["C", "3a", 0, 0, 0], ["C", "9b", 0.1532, 0.8468, 0.7772], ["C", "18c", 0.0327, 0.1866, 0.6062], ["C", "18c", 0.0577, 0.2546, 0.7682], ["C", "18c", 0.0758, 0.2237, 0.4103], ["H", "3a", 0, 0, 0.8384], ["H", "9b", 0.1758, 0.8242, 0.6551], ["H", "18c", 0.023, 0.3508, 0.5133], ["H", "18c", 0.0334, 0.2223, 0.9105], ["H", "18c", 0.0527, 0.2494, 0.2987], ["H", "18c", 0.1858, 0.484, 0.2668], ["O", "9b", 0.0687, 0.9313, 0.668], ["O", "18c", 0.0233, 0.3065, 0.7263], ["Cl", "9b", 0.1851, 0.8149, 1.0003], ["Cl", "9b", 0.2807, 0.7193, 0.7523]], "relaxed_in": "r²SCAN+rVV10", "starting_structure": "a measured one from the Crystallography Open Database"}, "values": {"gap_slope_with_pressure_meV_per_GPa": -42.8, "gap_slope_with_log_volume_eV": 0.62, "least_direct_gap_slope_with_log_volume_eV": 0.46, "hydrostatic_bulk_modulus_GPa": 14.5}, "ground_state": {"method": "r²SCAN+rVV10", "program": "dft", "energy_above_hull_meV_per_atom": 286, "band_gap_eV": 4.34, "magnetic_order": "none"}, "notes_on_the_results": {"notes": ["With 2% less and more volume (steps of 0.02 in ln V), and the shape and atoms relaxed, the pressure changes by +0.31 and −0.27 GPa, which is a bulk modulus of 14.5 GPa. Each 1% of volume changes a by 0.29% and c by 0.41%.", "The r²SCAN+rVV10 gap changes by −12 meV when squeezed and by +12 meV when stretched, so dE/d ln V is 0.62 eV and dE/dP is −42.8 meV per GPa.", "The least direct gap changes by −9 meV when squeezed and by +9 meV when stretched, so its dE/d ln V is 0.46 eV and its dE/dP is −31.6 meV per GPa.", "A slope of under 1 eV in the volume is within the method's error, so even its sign is unsure.", "The remaining notes are on the crystal's structure and ground state.", "Its volume ends 5% smaller than in the measured structure from which it began. The calculation leaves out thermal and zero-point expansion."]}, "run_times": {"this_property": ["r²SCAN+rVV10 relaxation in a fixed cell, 7 runs (65 atoms, 56 k-points): from 39 s (1 step) to 96 s (8 steps) on 16 vCPUs (Intel Xeon), summing to 7.5 min.", "r²SCAN+rVV10 single point with band energies, 3 runs (65 atoms, 16 k-points, bands at 31 k-points): 28 to 51 s each on 16 vCPUs (Intel Xeon), summing to 1.8 min.", "Together these used 2.5 vCPU-hours."]}}